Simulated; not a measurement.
{"formula": "RuIrO4", "space_group": "Cmmm", "property": "phonon-limited electrical resistivity", "method": {"name": "An attempt at harmonic phonons and their coupling to each spin's electrons by linear response in PBEsol, without spin–orbit coupling", "program": "dft", "known_error": "It leaves out magnons and disorder of the spins, and in our tests it gave 0.24 to 0.79 times the measured resistivities of seven magnets that are ordered at 300 K, and Fe's current a polarisation of 21%, against 77% measured in a film (arXiv:2412.20531)."}, "notes": ["It's in PBEsol since we don't run r²SCAN's linear response on magnets.", "The remaining notes are on the crystal's structure and ground state.", "Without a U, r²SCAN can turn an insulating oxide or halide with moments into a metal.", "The magnetic orders were compared without spin–orbit coupling, which is strong on Ru, and can change which is lowest.", "r²SCAN can give a metal moments that are too large, or that the real one lacks, and can choose the wrong order."], "structure": {"cell": {"a": 6.344, "b": 6.348, "c": 3.137}, "sites": [["Ru", "2a", 0, 0, 0], ["Ir", "2c", 0.5, 0, 0.5], ["O", "4g", 0.307, 0, 0], ["O", "4j", 0, 0.1919, 0.5]], "relaxed_in": "r²SCAN", "starting_structure": "a calculated one from the Open Quantum Materials Database"}, "values": {"resistivity_300K_microohm_cm": null}, "ground_state": {"method": "r²SCAN", "program": "dft", "energy_above_hull_meV_per_atom": 0, "magnetic_order": "antiferromagnetic"}, "notes_on_the_results": {"notes": ["No value is given. PBEsol loses its moments, so the response would be of another state than the ground state's. Either state may be the real one.", "The remaining notes are on the crystal's structure and ground state.", "The crystal's relaxation began in space group P2/m with 6 atoms in the primitive cell, and ended within 0.03 Å of the higher symmetry of space group Cmmm."]}, "run_times": {"this_property": ["PBEsol single point, 2 runs (12 atoms): 7 s (72 k-points, spin-polarised) and 15 s (672 k-points) on 4 vCPUs (AMD EPYC).", "PBEsol single point (12 atoms, 672 k-points, spin-polarised): 14 s on 16 vCPUs (AMD EPYC).", "PBEsol relaxation (12 atoms, 288 k-points, 6 steps): 8 s on 16 vCPUs (AMD EPYC).", "Together these used 7.3 vCPU-minutes."]}}